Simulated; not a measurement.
{"formula": "Pd3CuAl4", "space_group": "R3", "property": "surface energy and work function", "of": {"face": "(1 0 -1 1)", "terminations": ["PdAl, with PdAl at 0.97 Å and CuAl at 2.42 Å beneath it as cut", "PdAl, with CuAl at 0.95 Å beneath it as cut"]}, "method": {"name": "r²SCAN on a slab", "program": "dft", "known_error": "In our r²SCAN tests, work functions were 0.2 eV too low on average and up to 0.7 (37 faces of 16 crystals), and five elements' mean surface energies within 21% of measurement; compounds' are untested."}, "notes": ["The surface stress is rough: in our test on one face of a metal, it went from 0.8 to 1.9 N/m with the mesh and the thickness.", "The cut breaks 21.4 Pd–Al (2.53 to 2.64 Å), 17.1 Al–Al (2.98 to 2.99 Å), 12.8 Pd–Pd (2.96 to 3.03 Å), 4.3 Cu–Al (2.63 Å) and 4.3 Pd–Cu (2.96 Å) bonds per nm², for the two new faces together.", "The slab's two sides differ, so its energy and stress are their means, and any pair of numbers is in the order of the terminations.", "The slab is bare and stoichiometric. A learned potential (PET-OMat) chose its cut and starting positions, from which r²SCAN relaxed it, with its middle held. A reconstruction may have been missed, and no other thickness was tried."], "caution": "The crystal's structure or ground state is in some doubt; see the notes after the results.", "structure": {"cell": {"a": 6.843, "c": 8.37}, "sites": [["Pd", "9b", 0.0304, 0.7607, 0], ["Cu", "3a", 0, 0, 0.5312], ["Al", "3a", 0, 0, 0.2285], ["Al", "9b", 0.1024, 0.3969, 0.4348]], "relaxed_in": "r²SCAN", "starting_structure": "a guess, made by putting other elements into another crystal's structure, and relaxing or resizing it with learned potentials", "slab": {"atoms": 24, "thickness_A": 14.5, "surface_cell": {"a": 4.84, "b": 4.84, "gamma": 90.0}}}, "values": {"mean_surface_energy_J_per_m2": 1.57, "work_function_eV": [4.29, 4.39], "mean_tensile_surface_stress_averaged_over_directions_N_per_m": 1.5, "outer_atoms_move_out_from_slab_middle_A": [{"Pd": -0.2, "Al": -0.12}, {"Al": -0.1, "Pd": -0.13}]}, "ground_state": {"method": "r²SCAN", "program": "dft", "energy_above_hull_meV_per_atom": 0, "magnetic_order": "none"}, "notes_on_the_results": {"notes": ["Another cut of this face gives 1.52 J/m², as the mean of its two sides.", "The remaining notes are on the crystal's structure and ground state.", "Learned potentials relaxed some other structures of this formula and put them higher, and DFT didn't calculate them, so one may still be lower."]}, "run_times": {"this_property": ["The learned potential PET-OMat, first guess at the structure, which DFT may not use (8 atoms): 9 s on 4 vCPUs (AMD EPYC).", "The learned potential PET-OMat, screening and relaxations of candidate slabs, 3 runs (at most 112 atoms): from 32 s (1 face) to 2.1 min (12 faces) on 16 vCPUs, summing to 3.8 min.", "r²SCAN relaxation in a fixed cell, 6 runs (24 atoms, cell with vacuum, 4 steps): from 46 s to 72 s (both of those: 48 k-points) on 16 vCPUs (Intel Xeon), summing to 5.8 min.", "r²SCAN single point, 9 runs: from 32 s (24 atoms, 96 k-points, cell with vacuum) to 1.9 min (24 atoms, 144 k-points, cell with vacuum) on 16 vCPUs, summing to 12 min.", "Together these used 5.7 vCPU-hours.", "These runs were for 6 cuts of its faces together."]}}